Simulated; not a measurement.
{"formula": "Cu3NbSe2S2", "space_group": "Cmm2", "property": "point defect", "of": {"defect": "S vacancy"}, "method": {"name": "HSE06 supercell at one k-point, with the atoms held where r²SCAN left them after a search in PBEsol, and corrected for its size", "program": "VASP 6.6.1, with our DFT code for the band gap and the permittivities, and pydefect 0.10.1 for the correction", "known_error": "Seven anion vacancies' levels were 0.5 eV from measured ones on average."}, "notes": ["Charges from +2 to −2 were calculated, in a supercell of 48 atoms whose images lie 9.8 Å apart. There, at one mean-value k-point, away from Γ, VASP relaxed eleven defect structures with PBEsol, and then, with r²SCAN, the best at each charge that the defect held. A relaxation stops, often at its first step in the second functional, once it is predicted to gain under 4 meV more in the first or 8 meV in the second, and that gain is counted. One that runs out of steps may have up to 50 meV left. The size correction (after Kumagai and Oba) uses a static permittivity of 6.8 to 6.9 by axis.", "The remaining notes are on the crystal's structure and ground state.", "r²SCAN puts Cu's and Ag's filled d levels too high, so such a compound's gap is typically 0.6 to 1.1 eV too narrow, and can close."], "caution": "Some of these results are doubtful; see the notes after them.", "values": {"host_band_gap_eV": 2.32, "stable_charges": [1, 0, -1], "transition_levels": [{"charges": "+1/0", "above_valence_band_eV": 0.83, "below_conduction_band_eV": 1.49}, {"charges": "0/-1", "above_valence_band_eV": 2.19, "below_conduction_band_eV": 0.12}]}, "structure": {"cell": {"a": 7.763, "b": 8.004, "c": 5.568}, "sites": [["Cu", "2a", 0, 0, 0], ["Cu", "4c", 0.25, 0.25, 0.4815], ["Nb", "2a", 0, 0, 0.4952], ["Se", "4d", 0.2585, 0, 0.7445], ["S", "4e", 0, 0.2344, 0.2519]], "relaxed_in": "r²SCAN", "starting_structure": "a calculated one from the Materials Project"}, "ground_state": {"method": "r²SCAN", "program": "our DFT code", "energy_above_hull_meV_per_atom": 0, "magnetic_order": "none"}, "notes_on_the_results": {"notes": ["VASP then ran HSE06 on five of the defect's structures and on the perfect cell, with the atoms held. Those are the states that were stable in r²SCAN or might become so, and the hybrid hasn't tested any other charge. The valence-band top is the perfect cell's highest level, moved by r²SCAN's step from its k-point to the true top, and the gap of 2.3 eV is HSE06's by our DFT code.", "As the Fermi level rises through the gap, the defect's charge goes from +1 to 0, then −1. (+1/0) lies 0.83 eV above the valence-band top and 1.49 eV below the conduction-band bottom. (0/−1) lies 2.19 eV above the valence-band top and 0.12 eV below the conduction-band bottom.", "Counting from the valence-band top, the study from r²SCAN's energies, in the same gap, has (+1/0) at 1.00 eV; (0/−1) at 2.03 eV.", "At a charge of +1, with one unpaired electron and 84% of the atoms' spin on one Nb, its nearest Nb (at first 2.31 Å away) moves by under 0.05 Å on average, and its 3 nearest Cu (at first 2.33 Å away) move about 0.45 Å outwards. At a charge of 0, its nearest Nb (at first 2.31 Å away) moves about 0.15 Å outwards, and its 3 nearest Cu (at first 2.33 Å away) move about 0.05 Å inwards. At a charge of −1, with one unpaired electron and 67% of the atoms' spin on one Nb, its nearest Nb (at first 2.31 Å away) moves about 0.05 Å outwards, and its 3 nearest Cu (at first 2.33 Å away) move by up to 0.1 Å outwards and 0.4 Å inwards.", "At a charge of −1, HSE06 leaves a force of 0.7 eV/Å, net of any in the perfect cell, on an atom, so that state might gain up to some tenths of an eV by relaxing."]}, "run_times": {"this_property": ["Our DFT code, r²SCAN single point (8 atoms, 48 k-points): 9 s on 4 vCPUs (AMD EPYC).", "Our DFT code, HSE06 single point with band energies (8 atoms, 54 k-points, bands at 7 k-points): 76 s on 16 vCPUs (AMD EPYC).", "Our DFT code, r²SCAN single point with band energies (8 atoms, 108 k-points, bands at 4 k-points): 10 s on 4 vCPUs (AMD EPYC).", "Our DFT code, r²SCAN DFPT Γ-point phonons, permittivity and Born charges with their ground state (8 atoms, 96 k-points, further k-points of its own for the field's response): 42 s on 16 vCPUs (AMD EPYC).", "pydefect, finite-size charge corrections, 17 runs: 1 to 3 s each on 4 vCPUs, summing to 34 s.", "Its runs, timed or not, include those on the perfect crystal, and the semilocal search for the defect's structures."]}}